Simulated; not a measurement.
{"subject": "Segregation of H as an interstitial to the Σ3 (111)[1-10] symmetric tilt boundary of IrAl (CsCl type)", "series": ["Guests as interstitials at the Σ3 (111)[1-10] symmetric tilt boundary of IrAl (CsCl type), in which the guest changes", "H as an interstitial at the grain boundaries of IrAl (CsCl type), in which the boundary changes"], "method": "Plane-wave PAW r²SCAN, at a cutoff of 570 eV, with no spin–orbit coupling, zero-point energy or entropy. The periodic cell has 128 sites and one guest for every 0.62 nm² of the boundary, 8.5 Å from its images. Its size is fixed, and its second boundary, whose atoms are held, is 14.5 Å away. The learned potential PET-MAD proposed forms at the boundary from 49 starts. r²SCAN relaxed 3 of those forms, mostly the likeliest to be lowest. The perfect crystal, in a cell of 128 sites, was searched likewise. Throughout, the perfect crystal included, the guest is an added atom. It may prefer another sort of site, which isn't compared here. A guest beside a vacancy wasn't tried, and a large one may lie lower there. Relaxations ran to 0.015 eV/Å, looser than the program's default, on 6 k-points with a Gaussian smearing of 0.25 eV. Each energy is a single point on 32 k-points, at a smearing of 0.15 eV, with a search for lower electronic states, extrapolated to no smearing. In those the program solves a few k-points and interpolates to the rest, which isn't its default, and the search's trials take a coarser mesh. The other cells' meshes are about as dense. The other methods are such single points on r²SCAN's lowest structures, scaled to their own volume of IrAl: PBEsol (480 eV, lengths × 0.9984) and RPBE (480 eV, lengths × 1.0128). Neighbours are an element's atoms up to 1.25 times as far as its nearest. A segregation energy is a form's energy less that of the guest's lowest form in the perfect crystal, so a negative one means that the boundary binds it. Whether the guest would dissolve or precipitate isn't tested.", "known_errors": "In our tests on 6 cases in conducting compounds, twice the area moved the lowest segregation energy by 0.03 eV on average (3% of the mean size, and at most 0.05 eV), and the change in the work of separation by 0.02 eV on average (2% of the mean size, and at most 0.03 eV). Harder searches on other potentials found a form over 0.05 eV lower, in the bulk or at the boundary, in 1 of 20 random cases, and on the faces in 1 of 20. The wider cells were of NiAl, RuAl and TiN, the searches were in those, ZrN and TaN, and neither had a silicide or an antisite. An added guest in a conducting compound has many forms. Perfect IrAl is barely stable against vacancies, and in r²SCAN slightly unstable. ", "lab_check": "Too few measurements could be compared to pass or fail our segregation energies in conducting compounds. Against the only one, a loosely measured free energy in NiAl, r²SCAN bound the guest too strongly, by 438% of the measured size.", "clean_boundary": {"method": "r²SCAN", "crystal": "CsCl type", "sigma": 3, "disorientation_deg": 60.0, "energy_J_m2": 1.556, "excess_volume_A": 0.63, "work_of_separation_J_m2": 3.53, "roomiest_hole_radius_A": 2.11, "roomiest_hole_radius_in_the_bulk_A": 1.67, "repeat_in_coincidence_cells": 1, "found_by": "A search of 949 trials on interatomic potentials, ranked by the learned PET-MAD, varied the grains' slide, the boundary's number of atoms and its repeat, at the crystal's composition. r²SCAN relaxed the lowest candidates, and this is the lowest of those that ended soundly, or the simplest that ties with it."}, "in_the_perfect_crystal": [{"form": "interstitial", "r²SCAN": {"nearest_site_of_the_clean_cell_A": 1.5, "guest_to_neighbours_A": {"Ir": [1.67, 1.67], "Al": [2.14, 2.14, 2.14, 2.14]}, "guest_Voronoi_volume_A3": 7.6, "largest_move_of_the_host_A": 0.17, "guest_Bader_charge_e": -0.31}}], "at_the_boundary": [{"form": "interstitial, on the plane", "such_places_per_nm2": 19.33, "r²SCAN": {"nearest_site_of_the_clean_cell_A": 1.72, "guest_to_neighbours_A": {"Ir": [1.77, 1.77], "Al": [2.25, 2.26, 2.4, 2.41]}, "guest_Voronoi_volume_A3": 10.2, "largest_move_of_the_host_A": 0.15, "guest_Bader_charge_e": -0.3, "segregation_energy_eV": -1.62}}, {"form": "interstitial, 1.4 Å from the plane", "such_places_per_nm2": 77.31, "r²SCAN": {"nearest_site_of_the_clean_cell_A": 1.7, "guest_to_neighbours_A": {"Ir": [1.72, 1.84], "Al": [1.9, 1.99]}, "guest_Voronoi_volume_A3": 9.4, "largest_move_of_the_host_A": 0.27, "guest_Bader_charge_e": -0.41, "segregation_energy_eV": -0.95}}, {"form": "interstitial, 3.3 Å from the plane", "such_places_per_nm2": 38.65, "r²SCAN": {"nearest_site_of_the_clean_cell_A": 1.61, "guest_to_neighbours_A": {"Ir": [1.67, 1.69], "Al": [1.97, 2.05, 2.42]}, "guest_Voronoi_volume_A3": 8.3, "largest_move_of_the_host_A": 0.34, "guest_Bader_charge_e": -0.32, "segregation_energy_eV": -0.51}}], "lowest_form": {"segregation_energy_eV": {"r²SCAN": -1.62, "PBEsol": -1.52, "RPBE": -1.42}, "agreement": "The methods agree on the sign. In r²SCAN, PBEsol and RPBE the boundary binds the guest. They span 0.20 eV, or 12% of the largest."}, "cohesion": {"method": "The cell is parted at the weakest cut that was found for the clean boundary (others may be as weak) by 13 Å of vacuum, with a dipole correction, and relaxed. The change in the work of separation is the guest's energy on the faces less that in its lowest form at the boundary (Rice and Wang's measure), so a positive one strengthens it and a negative one embrittles it. This is ideal brittle parting, with no plasticity, and it matters only as far as the guest gathers there. r²SCAN relaxed 3 of the potential's forms on the faces.", "lab_check": "Too few measurements could be compared to pass or fail our changes to cohesion in conducting compounds. r²SCAN had the right sign for 0 of 2 guests that mechanical tests find to strengthen NiAl's boundaries, or for 2 of 2 with the guest left where the cut finds it. No other compound was checked.", "doubts": ["Some of these results are doubtful; see the notes after them."], "with_the_guest_in_its_lowest_form_on_or_just_under_either_face": {"form": "added, 0.8 Å beyond the outermost plane of a face that ends in Al", "r²SCAN": {"guest_to_neighbours_A": {"Ir": [1.65], "Al": [2.16]}, "largest_move_of_the_host_A": 0.1, "guest_Bader_charge_e": -0.27, "change_in_work_function_eV": -0.26, "segregation_energy_eV": -2.66}, "change_in_work_of_separation_eV_per_guest": {"r²SCAN": -1.04, "PBEsol": -0.92, "RPBE": -0.95}, "at_this_coverage": {"r²SCAN": {"J_m2": -0.27, "percent_of_the_clean_work": -7.6}}, "agreement": "The methods agree on the sign. In r²SCAN, PBEsol and RPBE it lowers the work of separation of the boundary. They span 0.12 eV, or 12% of the largest."}, "with_the_guest_left_where_that_cut_finds_it": "the same form", "notes_on_the_results": {"doubts": ["So its faces are metastable, and the value of a guest that disturbs them is unsure by up to about 0.3 eV."]}}, "structure": {"about": "The lowest form at the boundary, relaxed in r²SCAN, in Å, from the guest outwards. The boundary is normal to z.", "cell": [[8.467, 0.0, 0.0], [4.234, 7.333, 0.0], [0.0, 0.0, 28.918]], "atoms": "H 0.00 0.00 0.00; Ir 1.00 -0.57 -1.34; Ir 1.00 -0.57 1.34; Al -1.20 -1.90 0.00; Al 1.05 2.00 0.00; Al -1.14 0.66 -2.02; Al -1.14 0.66 2.02; Ir -3.23 -0.58 -1.29; Ir -3.23 -0.58 1.29; Ir -1.11 3.09 -1.29; Ir -1.11 3.09 1.29; Al 3.07 -1.77 0.00; Ir -1.12 -1.79 -2.98; Ir -1.12 -1.79 2.98; Ir 0.99 1.88 -2.98; Ir 0.99 1.88 2.98; Al 1.00 -3.02 -1.96; Al 1.00 -3.02 1.97; Al 3.12 0.64 -1.96; Al 3.12 0.64 1.97; Al 1.00 -0.57 -3.81; Al 1.00 -0.57 3.81; Ir 3.12 3.09 -1.31; Ir 3.12 3.09 1.31; Ir 3.12 -1.80 -2.97; Ir 3.12 -1.80 2.97; Al -3.24 -3.02 1.99; Al -3.24 -3.02 -1.99; Ir -1.12 0.65 -4.68; Ir -1.12 0.65 4.68; Al -3.24 -0.57 -3.79; Al -3.24 -0.57 3.79; Al -1.12 3.09 -3.79; Al -1.12 3.09 3.79; Al 5.22 1.88 0.00; Ir 1.00 -3.02 -4.67; Ir 3.11 0.65 -4.67; Ir 1.00 -3.02 4.67; Ir 3.11 0.65 4.67; Al 3.11 3.09 -3.80; Al 3.11 3.09 3.80; Al -1.12 -1.80 -5.50; Al 1.00 1.87 -5.50; Al -1.12 -1.80 5.50; Al 1.00 1.87 5.50; Ir 5.23 1.87 -2.98; Ir 5.23 1.87 2.98; Ir -3.24 -3.02 -4.67; Ir -3.24 -3.02 4.68; Ir 0.99 -0.57 -6.39; Ir 0.99 -0.57 6.39; Al 3.11 -1.80 -5.50; Al 3.11 -1.80 5.50; Ir -3.24 -0.57 -6.39; Ir -1.12 3.09 -6.39; Ir -3.24 -0.57 6.39; Ir -1.12 3.09 6.39; Al -1.12 0.65 -7.24; Al -1.12 0.65 7.24; Ir 3.11 3.09 -6.39; Ir 3.11 3.09 6.39; Al 5.23 1.87 -5.50; Al 5.23 1.87 5.50; Al 3.11 0.65 -7.24; Al 0.99 -3.02 -7.24; Al 0.99 -3.02 7.24; Al 3.11 0.65 7.24; Ir 0.99 1.87 -8.09; Ir -1.12 -1.80 -8.09; Ir 0.99 1.87 8.09; Ir -1.12 -1.80 8.09; Al -3.24 -3.02 -7.24; Al -3.24 -3.02 7.24; Ir 3.11 -1.80 -8.09; Ir 3.11 -1.80 8.09; Al 0.99 -0.57 -8.98; Al 0.99 -0.57 8.98; Al -1.12 3.09 -8.97; Al -3.24 -0.57 -8.97; Al -1.12 3.09 8.98; Al -3.24 -0.57 8.98; Ir 5.23 1.87 -8.09; Ir 5.23 1.87 8.09; Ir -1.13 0.65 -9.80; Ir -1.13 0.65 9.80; Al 3.11 3.09 -8.97; Al 3.11 3.09 8.98; Ir 3.11 0.65 -9.80; Ir 0.99 -3.02 -9.80; Ir 3.11 0.65 9.80; Ir 0.99 -3.02 9.80; Ir -3.24 -3.02 -9.80; Ir -3.24 -3.02 9.80; Al 0.99 1.87 -10.68; Al -1.13 -1.80 -10.68; Al 0.99 1.87 10.68; Al -1.13 -1.80 10.68; Al 3.11 -1.80 -10.68; Al 3.11 -1.80 10.68; Ir 0.99 -0.58 -11.49; Ir 0.99 -0.57 11.50; Ir -1.13 3.09 -11.49; Ir -3.24 -0.58 -11.49; Ir -1.13 3.09 11.49; Ir -3.24 -0.57 11.49; Al 5.22 1.87 -10.68; Al 5.22 1.87 10.68; Ir 3.11 3.09 -11.49; Ir 3.11 3.09 11.50; Al -1.13 0.65 -12.50; Al -1.13 0.65 12.50; Al 3.11 0.65 -12.50; Al 3.11 0.65 12.50; Al 0.99 -3.02 -12.50; Al 0.99 -3.02 12.50; Al -3.24 -3.02 -12.50; Al -3.24 -3.02 12.50; Ir 0.99 1.87 -13.17; Ir -1.13 -1.80 -13.17; Ir 0.99 1.87 13.17; Ir -1.13 -1.80 13.17; Ir 3.11 -1.80 -13.17; Ir 3.11 -1.80 13.17; Ir 5.22 1.87 -13.17; Ir 5.22 1.87 13.17; Al 0.99 -0.57 -14.46; Al -1.13 3.09 -14.46; Al -3.24 -0.57 -14.46; Al 3.11 3.09 -14.46"}, "run_times": ["relaxations with the learned potential PET-MAD, which propose the guest's sites, 3 runs (128 atoms): 88 to 134 s each on 16 vCPUs (AMD EPYC, Intel Xeon).", "r²SCAN relaxation, 7 runs (128 to 129 atoms): 139 to 371 s each on 8 vCPUs (AMD EPYC, Intel Xeon).", "r²SCAN single point, with a search for lower electronic states, in the DFT code, 4 runs (128 to 129 atoms): 34 to 54 s each on one H200.", "r²SCAN single point, with a search for lower electronic states, in the DFT code, 3 runs (129 atoms): 370 to 646 s each on 16 vCPUs (AMD EPYC).", "PBEsol stresses of the perfect crystal, for its lattice, in the DFT code (2 atoms): 8 s on 16 vCPUs (AMD EPYC).", "PBEsol single point, with a search for lower electronic states, in the DFT code, 2 runs (128 to 129 atoms): 137 to 142 s each on 16 vCPUs (AMD EPYC, Intel Xeon).", "RPBE stresses of the perfect crystal, for its lattice, in the DFT code (2 atoms): 8 s on 16 vCPUs (AMD EPYC).", "RPBE single point, with a search for lower electronic states, in the DFT code, 2 runs (128 to 129 atoms): 97 to 145 s each on 16 vCPUs (AMD EPYC, Intel Xeon).", "PBEsol single point, with a search for lower electronic states, in the DFT code, 4 runs (128 to 129 atoms): 22 to 32 s each on one H200.", "RPBE single point, with a search for lower electronic states, in the DFT code, 3 runs (128 to 129 atoms): 26 to 31 s each on one H200.", "RPBE single point, with a search for lower electronic states, in the DFT code (128 atoms): 25 s on one H100.", "r²SCAN relaxation (128 atoms): 13 s on one H100.", "r²SCAN relaxation, 3 runs (129 atoms): 15 to 21 s each on one H200.", "r²SCAN relaxation (128 atoms): 279 s on 16 vCPUs (AMD EPYC).", "r²SCAN single point, with a search for lower electronic states, in the DFT code (128 atoms): 57 s on one H100."]}